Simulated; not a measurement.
{"film": "HfN", "face": "HfN(100)", "precursor": "Hf(N(CH3)2)4", "co_reactants": ["NH3", "H2"], "about": "A calculated cycle of thermal atomic layer deposition (ALD), in growth on one face of the film itself, so it says nothing of nucleation on another material. Its values are calculated, and use a measurement only where they say so. The precursor and the process may never have been tried, and volatility wasn't calculated. * marks an adsorbed species, (g) a gas and (s) a solid. Formulas show which atoms are joined, and no multiple bonds.", "caveat": "In rev-vdW-DF2's tests of this slab with Cl, CO and an adatom, a finer k-mesh than the energies' moved an energy of adsorption by up to 0.02 eV (1.1%), a wider cell (where the site was the same) by 0.01 eV (0.6%), and more held layers by 0.07 eV (3.0%), where the percentages are of those energies' mean size. Its low work function can bring the program's warning of density in the vacuum, but 7.5 Å more vacuum moved the energies of NH₃, NH₂ and Br by at most 0.001 eV (0.1% of their binding). Vibrations are taken on a rigid slab, so by the reduced mass the stretch of a bond to one of its N, other than H's, can be a quarter or more too low.", "series": ["Thermal ALD on HfN(100) with NH3 and then H2, in which the metal's precursor changes", "Thermal ALD on HfN(100) from Hf(N(CH3)2)4, in which the co-reactant changes", "Thermal ALD from Hf(N(CH3)2)4 and NH3 and then H2, in which the film or its face changes"], "conditions": "Hf(N(CH3)2)4 at 10 Pa for 2 s, then NH3 at 100 Pa for 10 s, then H2 at 100 Pa for 10 s, each followed by 5 s in vacuum.", "method": {"slab": "The slab was cut from the crystal at rev-vdW-DF2's lattice (a = 4.529 Å), and is 6.9 Å thick, with its lowest 50% of atoms held and Hf and N outermost. In rev-vdW-DF2 it had the lowest surface energy of 6 endings with the film's own formula, of 6 low-index faces that aren't polar, each in its smallest cell.", "dft": "Plane-wave PAW DFT in our DFT code. Each adsorbed fragment and each step was calculated alone on a slab about 11 to 14 Å wide. Learned potentials proposed poses and paths, and rev-vdW-DF2 gave the structures and the adsorbates' harmonic vibrations. r²SCAN+rVV10, optB88-vdW and RPBE are single points on those. optB88-vdW is close kin to rev-vdW-DF2, so their agreement shows little. RPBE has no dispersion, and can leave a molecule unbound on those structures, which acts as a false barrier to its landing, so its kinetics means little for bulky precursors.", "network": "The steps were listed by rule: the loss of each ligand, the scissions of small fragments, chosen transfers of H and of ligands, and the ways to volatile products. A step outside that list may be faster. A metal complex or silane that any of our cycles doses is taken only in the pose in which it lands, even where a step makes it on the face. Some have a form that is lower by 0.2 to about 2 eV, so such a step can be far too slow. A larger ligand breaks down only by the one or two routes that a rough search with the learned potential PET-MAD found easiest, and takes H in one order. That choice matters: for one Ru precursor, adding other cycles' carbon fragments cut the growth 7 to 600 times, and the precursor's own deposition thousands of times. On a nitride the metal can also take one NH3, or a fragment of it, which may have fewer H as ligands leave. It keeps that while its other ligands leave in one assumed order. The metal and its N then join a nitride as at a kink, bare or with one adsorbed O, or in the further run with one halogen, and nitrides can grow in every run. No N bridges two adsorbed metal atoms, and the slab's own N can be bonded to, but leaves only by way of the solid. An amine or a hydrazine gives the metal N only by breaking on the face. For crowding, species with only N, H and the metal count as a co-reactant's, whichever reactant brought their N.", "rates": "Harmonic transition-state theory, on the adsorbates' own modes less a saddle's lowest, with those under 50 cm⁻¹ raised to that, and ideal gases with their full entropy. There's no tunnelling, and equivalent paths count once. Diffusion and a molecule's landing in its adsorbed state are assumed to have no barrier. An atom joins or leaves a solid, with no barrier, as a bare adatom. On a flat face a lone one usually lies well above the solid, so the last ligand may leave more easily at a real step or island. A metal atom can also do so with one of the face's O, as at a kink, and in a further run with one halogen. Either can give etching, which may or may not be real. Where DFT's layers of a compound film's own elements, or of Al or Zn, gather into islands, atoms also pass straight between those and the solids, which can speed etching as well as growth, though a step's values are a lone adatom's. Other atoms first have to leave theirs.", "simulation": "Our own mean-field rate equations, with 15 sites a nm² and nothing fitted to measurements, ran from the clean face for up to 100 cycles. Residues can go on building up for thousands, so even a growth that isn't marked as still changing may later fall, or stop. By-products never return, one with a metal, Si or B but no C or H leaves no faster than its vapour pressure in that functional allows (where it isn't also a reactant, and the calculated solids and 100 Pa of O2 can make it up; RPBE's is often many powers of ten above the others', and can give false etching), and the face keeps its structure. In a cycle, residues stay on top and block the face, and a solid that their chemical potentials favour is only noted. The precursor was also run by itself, on the steps that all its cycles on this face share, and once more with its metal's carbides, nitrides, oxides and phosphides free to grow and one atomic layer of the film within reach. Any carbon of its own can also become graphite, with no barrier, in a third such run, and in no other. In those three its own O, and its N except on a nitride, are crowded as its other fragments are. No other solid has a surface of its own, so the model can miss the growth of an oxide that ends a real window. The cycles ended sooner only where they repeated exactly, or were very slow to integrate. Any others are marked as still changing if their deposit varied by over 5% plus 0.005 atoms a nm² in the last 30, unless they swing. A swing's mean can depend on the time steps. The metal and each calculated compound of the film's two elements can grow, with no barrier to nucleation or to mixing, though a bare metal atom reaches a compound only through its pure solid, and one atomic layer of the earlier film can react in each cycle, or in the whole of a reactant's run by itself. Many windows rest on that depth. Bare foreign adatoms that are under 1e-20 a site name no solid, unless the face also holds islands of them, or bare carbon chains.", "crowding": "A fragment's binding weakens as in DFT's layers of it, or of one with the same two or more atoms other than H, and steeply beyond the densest, which a small cell can make too sharp for a large ligand. Any other, and NH3, is raised by the layer's spreading pressure times its van der Waals footprint, and if it's volatile by at most its binding. Any attraction in DFT's layers is left out, unless single atoms gather into islands. A gas with a calculated vapour pressure counts as volatile above 1e-4 Pa, a sharp switch that can itself start or stop the growth. Only this cycle's own layers lend their curves, so another cycle on this face may crowd the same fragment differently. A molecule that may lie on top of the layer takes almost no room, so one that evaporates slowly can pile up past a layer. A metal complex's saddle is raised as its reactants are, and any other by the mean of its two sides. There are no hydrogen bonds between unlike species, so NH3 and H2O are hindered too much. In 5678 of our rev-vdW-DF2 calculations of a fragment or a saddle in a layer of another, made after this rule was chosen, the mean rise was 0.52 eV, and 0.80 eV by this rule, whose mean error was 0.50 eV (77% of the rises' mean size). 40% of those layers were of O, CO, Cl or F, and 75% on pure metals. A full layer can jam, since a step's products need their whole size in it, which can give a false lack of growth. Growth can be very sensitive to those sizes: making one residue 7% smaller cut one cycle's a hundredfold, and giving fragments that differ only in H their own sizes, in place of one, moved some onsets by over 200 K, in several functionals alike. The model also assumes that H crowds only H, that bare metal atoms crowd only each other, that a co-reactant's own O, N, halogen, Si, B, Al or Zn species crowd only each other (but for O beside a halide or oxide precursor), and that all the rest crowd each other. In DFT's layers those groups do crowd each other. The assumption stands in for a real layer's defects and for reactions on top of it, so the groups' amounts can add up to more than a real face holds. One further run has a single group. Where a layer was calculated in two cells, and its lone fragment binds more strongly in the wider one than in the narrower, that gain is left out, as is any smaller repulsion."}, "checks_against_measurements": ["This model missed our pass mark against published processes (70% of each outcome right, and temperatures within 50 K, better than guessing their median and 75% in order). So did an earlier version, whose cases guided its changes. It ran at its own doses, on flat faces, and is fitted to no case, but wasn't built blind to any. Growth counted, self-limited or not, at any temperature that the paper tried, unless one foreign solid stayed favoured. The figures are rev-vdW-DF2's. Its new cases are too few for a pass. Of 6 processes that grew the metal, it grew it in 3, but all of those are just old cases with one more dose. In 6 that grew an oxide or a nitride, it grew no metal, but nothing else either. For 7 precursors, its temperatures of decomposition were a mean 219 K from the published ones (42% of the absolute temperature; +162 K with its sign), or 120 K (23%; +40 K) if their carbon can become graphite, against 85 K for guessing their median. Many of the published ones are only upper bounds, and one is disputed. On the old cases, which are no test of the changes, it grew the metal in 19 of the 24 that did (RPBE in 4, and rev-vdW-DF2 in 2 if every adsorbate crowds every other), and wrongly in 3 of the 11 that didn't. It was off by 78 K (16%; +58 K) in 18 lowest reported temperatures of growth, against 47 K for guessing, and by 267 K (50%; +255 K) in 8 of decomposition, or 126 K (24%; +37 K) with graphite, against 86 K. Temperatures outside 50 to 650 °C count as those ends, and without graphite 9 of the 15 precursors didn't decompose below 650 °C. Most of the processes that grew the metal burn the ligands of Ru, Rh or Ir, and none confirms the model's growth from a chloride, or of a silicide or an aluminide.", "The model also missed our pass mark on published processes for Co, Cu, Ni, Pt, W and four nitrides, with no silicide or aluminide among them. They were listed beforehand, but the model was then changed after runs on closely related cycles, and a few weren't calculated. In rev-vdW-DF2 it grew the metal in 13 of 15 that did (7 if every adsorbate crowds every other, and 4 in RPBE), though two of those were only a Cu precursor's own decomposition. The count stayed at 13 until more of nitrogen's steps were added, which made it 14, but that came after these results had been seen, so the gain is no test. It grew the metal in just 2 of 12 more that had been set aside as poorer tests. It grew a conducting nitride in 2 of 10 that did, and only from 450 °C. Of 28 that gave an oxide, another nitride or nothing, it wrongly grew the conductor in 11 (4 with that crowding), and nothing in 14. With O₂ or O₃ as the only co-reactant, all 12 processes of Co, Cu, Ni and W really gave oxides, but it gave the metal in 7. It was off by a mean 122 K (23% of the absolute temperature; +89 K with its sign) in 11 lowest reported temperatures of growth, most of all on the nitrides, against 79 K for guessing their median. In 11 temperatures of decomposition, many only bounds and none on Cu or Ni, it was off by 264 K (51%; +264 K), or 135 K (26%; +84 K) with graphite, against 66 K. Those figures count as 650 °C the 2 that didn't grow below that, and the 7 that didn't decompose (1 with graphite).", "Against the tabulated enthalpies of 26 whole reactions of 12 precursors (halides, carbonyls and RuO₄), for each molecule of precursor, the mean absolute error was 1.57 eV (47% of the mean size) in rev-vdW-DF2, 1.59 (47%) in r²SCAN+rVV10, 1.94 (57%) in optB88-vdW and 1.76 (52%) in RPBE. Every one was too far uphill in every method, so the methods' spread doesn't show this error. VASP repeated three of them in all but RPBE, and was a further 0.05 to 0.36 eV uphill (2% to 13% of the error). In rev-vdW-DF2, 93 differences between them of over 0.3 eV (5.1 on average) were 15% off, and 95% had the right sign. So rev-vdW-DF2 missed our pass mark (0.5 eV and 15%). For 3 that burn two precursors' ligands, the mean absolute error was 5.53 eV (8.9% of the mean size) in rev-vdW-DF2, 4.46 (7.1%) in r²SCAN+rVV10, 5.67 (9.1%) in optB88-vdW and 4.88 (7.8%) in RPBE. So rev-vdW-DF2 missed our pass mark (the same).", "Against 15 barriers of small molecules on Ru, Rh, Ir and NiAl, derived from measurements (three are those of functionals that match molecular beams, one of them RPBE), the mean absolute error was 0.41 eV (46% of the mean size) in rev-vdW-DF2, 0.50 (55%) in r²SCAN+rVV10, 0.35 (39%) in optB88-vdW and 0.16 (18%) in RPBE. On average rev-vdW-DF2 put the 7 from the gas 0.56 eV (77%) too low, the 5 splittings on the surface 0.29 eV (31%) too low and the 3 recombinations 0.28 eV (22%) too high. In rev-vdW-DF2, 29 differences between them of over 0.2 eV (0.87 on average) were 58% off, and 86% had the right sign. So rev-vdW-DF2 missed our pass mark (0.2 eV and 25%, with differences under 50% off and 85% right in sign). RPBE met it. Trends between faces are barely tested. No measured case had a halogen, a precursor or a large ligand, or was on Mo or a silicide.", "Against 9 binding energies of H, O and small molecules on Ru, Rh and Ir, derived from measurements, the mean absolute error was 0.33 eV (29% of the mean size) in rev-vdW-DF2, 0.49 (43%) in r²SCAN+rVV10, 0.33 (29%) in optB88-vdW and 0.29 (25%) in RPBE. In rev-vdW-DF2, all of them were too strong. RPBE's error is mostly that of NH₃ and two alkanes, which it binds too weakly or not at all. In rev-vdW-DF2, 7 differences between them of over 0.2 eV (0.61 on average) were 25% off, and 100% had the right sign. So rev-vdW-DF2 missed our pass mark (0.2 eV and 25%, with differences under 50% off and 85% right in sign). Trends between faces are barely tested. No measured case had a halogen, a precursor or a large ligand, or was on Mo or a compound."], "this_network": {"fragments": 84, "steps": {"with a saddle": 168, "with no saddle on their lowest proposed path": 5, "with an estimated top": 4, "left out for want of a value": 1}, "layers": 13, "left_out": ["Hf(N(CH3)2)4(NH3)* → Hf(HN(CH3)2)(N(CH3)2)3(NH2)*"]}, "how_steps_are_given": "Each functional's list is the reaction energy and the barrier (electronic, in eV), and log10 of the rate constant per second at 200, 300 and 400 °C. All are for the bare face, and count from reactants that lie apart, so crowding changes them. A rate is the constant times each reactant's coverage, and a landing's is for one site at its dose's pressure. The bonds and the prefactor are rev-vdW-DF2's, and the prefactor goes with the electronic barrier at 300 °C. The lists of fastest steps rank only scissions, chosen transfers and desorption, and not additions or most other reverse steps, which may be faster.", "cycle": {"simulation": "rev-vdW-DF2's at 300 °C", "outcome": "self-limited growth, off the film's composition, with solid C favoured", "its last cycle's balance for each Hf atom, to two figures, without traces but with side reactions, which an endless supply of gas can make huge": "Hf(N(CH3)2)4(g) + 3.6 NH3(g) → 0.33 Hf3N4(s) + 2.4 CH3NCH2(g) + 0.17 C2H4(g) + 0.08 CH2NH(g) + 2.6 HCN(g) + 9.5 H2(g) + 0.57 N2(g)", "route": "One closed route along that cycle's net flows, for one unit of Hf3N4. Others run beside it, so its net reaction needn't be the balance. On balance this route takes up no H2.", "net": {"reaction": "3 Hf(N(CH3)2)4(g) + 4 NH3(g) → Hf3N4(s) + 12 CH3NCH2(g) + 12 H2(g)", "electronic energy, and free energy at 200, 300 and 400 °C with each gas at 1 bar, in eV": {"rev-vdW-DF2": [11.45, -2.25, -4.43, -6.64], "r²SCAN+rVV10": [12.87, -0.83, -3.01, -5.23], "optB88-vdW": [11.32, -2.38, -4.57, -6.78], "RPBE": [11.34, -2.35, -4.54, -6.75]}, "agreement": "The functionals agree on the sign at 300 °C, where they differ by up to 1.56 eV, or 38% of its mean size."}, "doses": [{"dose": "Hf(N(CH3)2)4", "sum": "3 Hf(N(CH3)2)4(g) → 3 Hf(CH3NCH2)(N(CH3)2)* + 6 CH3NCH2(g) + 9/2 H2(g)", "steps": [{"step": "Hf(N(CH3)2)4(g) → Hf(N(CH3)2)4*", "times": "3", "rev-vdW-DF2": [-3.17, 0.0, 3.6, 3.6, 3.6], "r²SCAN+rVV10": [-3.81, 0.0, 3.6, 3.6, 3.6], "optB88-vdW": [-3.47, 0.0, 3.6, 3.6, 3.6], "RPBE": [-0.12, 0.0, -6.0, -6.0, -6.0]}, {"step": "Hf(N(CH3)2)4* → Hf(CH3NCH2)(N(CH3)2)3* + H*", "times": "3", "rev-vdW-DF2": [-0.67, 0.41, 9.3, 9.8, 10.2], "r²SCAN+rVV10": [-1.0, 0.29, 10.6, 10.9, 11.1], "optB88-vdW": [-0.76, 0.42, 9.3, 9.8, 10.2], "RPBE": [-0.7, 0.45, 8.9, 9.5, 9.9], "bonds_at_the_saddle": "C–H 1.45 Å", "log10_prefactor": 13.4}, {"step": "Hf(CH3NCH2)(N(CH3)2)3* → Hf(N(CH3)2)3* + CH3NCH2*", "times": "3", "note": "Its lowest proposed path had no saddle. Any further barrier is the height of a pose on that path over the lowest one.", "rev-vdW-DF2": [0.69, 1.29, -0.5, 1.9, 3.5], "r²SCAN+rVV10": [0.59, 1.31, -0.6, 1.7, 3.4], "optB88-vdW": [0.59, 1.24, 0.0, 2.3, 3.9], "RPBE": [0.11, 1.24, 0.0, 2.3, 3.9], "log10_prefactor": 13.2}, {"step": "Hf(N(CH3)2)3* → Hf(N(CH3)2)2* + N(CH3)2*", "times": "3", "rev-vdW-DF2": [0.11, 1.05, 2.1, 4.1, 5.4], "r²SCAN+rVV10": [0.07, 1.09, 1.7, 3.7, 5.2], "optB88-vdW": [0.07, 1.04, 2.2, 4.2, 5.5], "RPBE": [0.14, 0.9, 3.7, 5.4, 6.6], "bonds_at_the_saddle": "Hf–N 3.33 Å", "log10_prefactor": 13.3}, {"step": "Hf(N(CH3)2)2* → Hf(CH3NCH2)(N(CH3)2)* + H*", "times": "3", "rev-vdW-DF2": [0.07, 0.58, 8.0, 8.8, 9.4], "r²SCAN+rVV10": [-0.16, 0.57, 8.0, 8.9, 9.5], "optB88-vdW": [-0.02, 0.64, 7.4, 8.3, 9.0], "RPBE": [-0.31, 0.58, 8.0, 8.8, 9.4], "bonds_at_the_saddle": "C–H 1.51 Å", "log10_prefactor": 13.9}, {"step": "N(CH3)2* → CH3NCH2* + H*", "times": "3", "rev-vdW-DF2": [0.17, 0.8, 4.2, 5.6, 6.5], "r²SCAN+rVV10": [-0.11, 0.85, 3.7, 5.1, 6.1], "optB88-vdW": [0.03, 0.78, 4.5, 5.8, 6.7], "RPBE": [0.11, 0.99, 2.2, 3.9, 5.1], "bonds_at_the_saddle": "C–H 2.09 Å", "log10_prefactor": 12.6}, {"step": "CH3NCH2* → CH3NCH2(g)", "times": "6", "rev-vdW-DF2": [1.97, 1.97, -3.6, 0.0, 2.5], "r²SCAN+rVV10": [2.43, 2.43, -8.5, -4.1, -1.0], "optB88-vdW": [2.15, 2.15, -5.5, -1.6, 1.1], "RPBE": [1.34, 1.34, 3.1, 5.5, 7.2], "log10_prefactor": 17.3}, {"step": "2 H* → H2*", "times": "9/2", "rev-vdW-DF2": [0.57, 1.15, 0.9, 3.0, 4.5], "r²SCAN+rVV10": [0.92, 1.37, -1.5, 1.1, 2.9], "optB88-vdW": [0.73, 1.28, -0.5, 1.8, 3.5], "RPBE": [0.76, 1.35, -1.2, 1.3, 3.0], "bonds_at_the_saddle": "H–H 1.17 Å", "log10_prefactor": 13.1}, {"step": "H2* → H2(g)", "times": "9/2", "rev-vdW-DF2": [0.15, 0.15, 12.4, 12.5, 12.6], "r²SCAN+rVV10": [0.22, 0.22, 11.7, 11.9, 12.1], "optB88-vdW": [0.16, 0.16, 12.3, 12.5, 12.5], "RPBE": [-0.05, 0.0, 13.0, 13.1, 13.1], "log10_prefactor": 13.9}]}, {"dose": "NH3", "sum": "3 Hf(CH3NCH2)(N(CH3)2)* + 4 NH3(g) → Hf3N4(s) + 6 CH3NCH2(g) + 15/2 H2(g)", "steps": [{"step": "NH3(g) → NH3*", "times": "4", "rev-vdW-DF2": [-1.07, 0.0, 5.3, 5.2, 5.2], "r²SCAN+rVV10": [-1.17, 0.0, 5.3, 5.2, 5.2], "optB88-vdW": [-1.11, 0.0, 5.3, 5.2, 5.2], "RPBE": [-0.59, 0.0, 5.3, 5.2, 5.2]}, {"step": "NH3* → NH2* + H*", "times": "6", "rev-vdW-DF2": [-0.43, 1.02, 2.7, 4.3, 5.4], "r²SCAN+rVV10": [-0.74, 0.99, 3.0, 4.5, 5.6], "optB88-vdW": [-0.59, 1.06, 2.3, 4.0, 5.2], "RPBE": [-0.46, 1.06, 2.2, 3.9, 5.1], "bonds_at_the_saddle": "N–H 1.46 Å", "log10_prefactor": 13.3}, {"step": "2 NH2* → NH3* + NH*", "times": "2", "rev-vdW-DF2": [1.08, 1.08, 3.5, 5.6, 7.1], "r²SCAN+rVV10": [1.15, 1.15, 2.7, 5.0, 6.6], "optB88-vdW": [1.06, 1.06, 3.7, 5.8, 7.3], "RPBE": [0.8, 0.8, 6.5, 8.1, 9.2], "bonds_at_the_saddle": "N–H 1.41 Å, N–H 1.25 Å", "log10_prefactor": 15.1}, {"step": "2 NH* → NH2* + N*", "rev-vdW-DF2": [0.31, 0.72, 5.0, 6.1, 6.9], "r²SCAN+rVV10": [0.36, 0.76, 4.6, 5.8, 6.7], "optB88-vdW": [0.39, 0.82, 3.9, 5.3, 6.2], "RPBE": [0.72, 1.11, 0.9, 2.7, 4.0], "bonds_at_the_saddle": "N–H 1.33 Å, N–H 1.31 Å", "log10_prefactor": 12.5}, {"step": "Hf(CH3NCH2)(N(CH3)2)* + H* → Hf(N(CH3)2)2*", "times": "3", "rev-vdW-DF2": [-0.07, 0.51, 6.5, 7.5, 8.2], "r²SCAN+rVV10": [0.16, 0.74, 4.1, 5.5, 6.5], "optB88-vdW": [0.02, 0.66, 5.0, 6.2, 7.1], "RPBE": [0.31, 0.89, 2.5, 4.2, 5.4], "bonds_at_the_saddle": "C–H 1.51 Å", "log10_prefactor": 12.0}, {"step": "Hf(N(CH3)2)2* + NH2* → Hf(N(CH3)2)2(NH2)*", "times": "3", "rev-vdW-DF2": [-0.31, 0.51, 7.9, 8.8, 9.5], "r²SCAN+rVV10": [-0.33, 0.56, 7.3, 8.3, 9.0], "optB88-vdW": [-0.26, 0.5, 8.0, 8.9, 9.5], "RPBE": [-0.22, 0.55, 7.4, 8.4, 9.1], "bonds_at_the_saddle": "Hf–N 3.06 Å", "log10_prefactor": 13.3}, {"step": "Hf(N(CH3)2)2(NH2)* → Hf(N(CH3)2)2(NH)* + H*", "times": "3", "rev-vdW-DF2": [-0.58, 0.77, 6.2, 7.3, 8.2], "r²SCAN+rVV10": [-0.82, 0.84, 5.4, 6.7, 7.6], "optB88-vdW": [-0.71, 0.78, 6.0, 7.2, 8.0], "RPBE": [-0.7, 0.84, 5.3, 6.6, 7.6], "bonds_at_the_saddle": "N–H 1.30 Å", "log10_prefactor": 14.1}, {"step": "Hf(N(CH3)2)2(NH)* → Hf(N(CH3)2)2N* + H*", "times": "3", "rev-vdW-DF2": [-0.07, 1.32, -0.2, 2.0, 3.5], "r²SCAN+rVV10": [-0.19, 1.44, -1.6, 0.9, 2.6], "optB88-vdW": [-0.2, 1.32, -0.2, 2.0, 3.6], "RPBE": [-0.17, 1.41, -1.2, 1.2, 2.9], "bonds_at_the_saddle": "N–H 1.52 Å", "log10_prefactor": 13.6}, {"step": "Hf(N(CH3)2)2N* → Hf(N(CH3)2)N* + N(CH3)2*", "times": "3", "rev-vdW-DF2": [1.08, 1.4, -1.6, 0.9, 2.7], "r²SCAN+rVV10": [1.05, 1.48, -2.5, 0.2, 2.1], "optB88-vdW": [1.04, 1.39, -1.5, 1.0, 2.8], "RPBE": [0.72, 1.41, -1.8, 0.8, 2.6], "bonds_at_the_saddle": "Hf–N 3.52 Å", "log10_prefactor": 13.2}, {"step": "Hf(N(CH3)2)N* → HfN* + N(CH3)2*", "times": "3", "rev-vdW-DF2": [0.63, 0.94, 3.2, 4.9, 6.1], "r²SCAN+rVV10": [0.68, 0.97, 2.8, 4.6, 5.8], "optB88-vdW": [0.58, 0.91, 3.6, 5.2, 6.3], "RPBE": [0.31, 0.86, 4.0, 5.6, 6.6], "bonds_at_the_saddle": "Hf–N 3.29 Å", "log10_prefactor": 13.1}, {"step": "N(CH3)2* → CH3NCH2* + H*", "times": "6", "values": "as above"}, {"step": "CH3NCH2* → CH3NCH2(g)", "times": "6", "values": "as above"}, {"step": "HfN* → HfN(s), as at a kink, with no saddle by assumption", "times": "3", "reaction_energy_eV": {"rev-vdW-DF2": -3.27, "r²SCAN+rVV10": -3.31, "optB88-vdW": -3.12, "RPBE": -2.89}}, {"step": "3 HfN(s) + N* → Hf3N4(s)", "reaction_energy_eV": {"rev-vdW-DF2": -1.29, "r²SCAN+rVV10": -1.35, "optB88-vdW": -1.24, "RPBE": -0.97}}, {"step": "2 H* → H2*", "times": "15/2", "values": "as above"}, {"step": "H2* → H2(g)", "times": "15/2", "values": "as above"}]}]}, "competing_reactions": {"fastest_steps_of_each_reactant_and_ligand": {"Hf(N(CH3)2)4*": [{"step": "Hf(N(CH3)2)4* → Hf(CH3NCH2)(N(CH3)2)3* + H*", "values": "as above"}, {"step": "Hf(N(CH3)2)4* → Hf(N(CH3)2)3* + N(CH3)2*", "rev-vdW-DF2": [-0.15, 0.64, 6.6, 7.8, 8.5], "r²SCAN+rVV10": [-0.3, 0.58, 7.3, 8.3, 9.0], "optB88-vdW": [-0.2, 0.63, 6.8, 7.9, 8.7], "RPBE": [-0.7, 0.6, 7.1, 8.1, 8.9], "bonds_at_the_saddle": "Hf–N 3.54 Å", "log10_prefactor": 13.4}, {"step": "Hf(N(CH3)2)4* + H* → Hf(N(CH3)2)3* + HN(CH3)2*", "note": "Its top is the highest of several saddles.", "rev-vdW-DF2": [0.29, 1.6, -5.5, -2.5, -0.4], "r²SCAN+rVV10": [0.42, 1.75, -7.1, -3.8, -1.5], "optB88-vdW": [0.4, 1.76, -7.2, -3.9, -1.5], "RPBE": [-0.02, 1.73, -6.9, -3.6, -1.3], "bonds_at_the_saddle": "Hf–N 2.26 Å, N–H 1.25 Å", "log10_prefactor": 11.6}, {"step": "Hf(N(CH3)2)4* → Hf(N(CH3)2)4(g)", "rev-vdW-DF2": [3.17, 3.17, -9.9, -4.2, -0.2], "r²SCAN+rVV10": [3.81, 3.81, -16.7, -9.8, -5.0], "optB88-vdW": [3.47, 3.47, -13.1, -6.8, -2.4], "RPBE": [0.12, 0.12, 13.0, 13.1, 13.1], "log10_prefactor": 23.7}], "NH3*": [{"step": "NH3* + NH* → 2 NH2*", "rev-vdW-DF2": [-1.08, 0.0, 13.0, 13.1, 13.1], "r²SCAN+rVV10": [-1.15, 0.0, 13.0, 13.1, 13.1], "optB88-vdW": [-1.06, 0.0, 13.0, 13.1, 13.1], "RPBE": [-0.8, 0.0, 13.0, 13.1, 13.1], "bonds_at_the_saddle": "N–H 1.41 Å, N–H 1.25 Å", "log10_prefactor": 13.1}, {"step": "NH3* + N* → NH2* + NH*", "rev-vdW-DF2": [-1.4, 0.0, 13.0, 13.1, 13.1], "r²SCAN+rVV10": [-1.51, 0.0, 13.0, 13.1, 13.1], "optB88-vdW": [-1.45, 0.0, 13.0, 13.1, 13.1], "RPBE": [-1.52, 0.0, 13.0, 13.1, 13.1], "bonds_at_the_saddle": "N–H 1.44 Å, N–H 1.26 Å", "log10_prefactor": 13.1}, {"step": "N(CH3)2* + NH3* → HN(CH3)2* + NH2*", "rev-vdW-DF2": [0.01, 0.01, 10.0, 10.2, 10.3], "r²SCAN+rVV10": [-0.01, 0.0, 10.3, 10.4, 10.5], "optB88-vdW": [0.01, 0.01, 10.1, 10.2, 10.4], "RPBE": [0.22, 0.22, 7.8, 8.4, 8.8], "bonds_at_the_saddle": "N–H 1.31 Å, N–H 1.33 Å", "log10_prefactor": 10.3}, {"step": "NH3* → NH3(g)", "rev-vdW-DF2": [1.07, 1.07, 4.5, 6.3, 7.5], "r²SCAN+rVV10": [1.17, 1.17, 3.4, 5.4, 6.7], "optB88-vdW": [1.11, 1.11, 4.1, 5.9, 7.2], "RPBE": [0.59, 0.59, 9.6, 10.5, 11.1], "log10_prefactor": 15.7}, {"step": "NH3* → NH2* + H*", "values": "as above"}], "H2*": [{"step": "H2* → H2(g)", "values": "as above"}, {"step": "H2* → 2 H*", "rev-vdW-DF2": [-0.57, 0.58, 6.6, 7.4, 8.0], "r²SCAN+rVV10": [-0.92, 0.45, 7.9, 8.6, 9.0], "optB88-vdW": [-0.73, 0.55, 6.9, 7.7, 8.2], "RPBE": [-0.76, 0.58, 6.5, 7.4, 8.0], "bonds_at_the_saddle": "H–H 1.17 Å", "log10_prefactor": 12.5}], "N(CH3)2*": [{"step": "N(CH3)2* + NH3* → HN(CH3)2* + NH2*", "values": "as above"}, {"step": "N(CH3)2* → CH3NCH2* + H*", "values": "as above"}]}, "the_precursor_alone": {"about": "One dose and purge of the precursor on the clean face at 400 °C, in rev-vdW-DF2's simulation.", "gases_given_off_less_taken_up_per_nm2": {"H2(g)": 13, "CH3NCH2(g)": 5.4, "HCN(g)": 3.4, "Hf(N(CH3)2)4(g)": -3.2, "C2H4(g)": 2.6, "CH3(g)": 0.58, "C2H2(g)": 0.07}, "left_on_each_nm2": {"CN*": 2.7, "Hf*": 2.5, "Hf(CH3NCH2)(N(CH3)2)*": 0.58, "CH3*": 0.11}, "one_of_its_routes": "Hf(N(CH3)2)4(g) → Hf(CH3NCH2)(N(CH3)2)* + 2 CH3NCH2(g) + 3/2 H2(g)", "steps": [{"step": "Hf(N(CH3)2)4(g) → Hf(N(CH3)2)4*", "values": "as above"}, {"step": "Hf(N(CH3)2)4* → Hf(CH3NCH2)(N(CH3)2)3* + H*", "values": "as above"}, {"step": "Hf(CH3NCH2)(N(CH3)2)3* → Hf(N(CH3)2)3* + CH3NCH2*", "values": "as above"}, {"step": "Hf(N(CH3)2)3* → Hf(N(CH3)2)2* + N(CH3)2*", "values": "as above"}, {"step": "Hf(N(CH3)2)2* → Hf(CH3NCH2)(N(CH3)2)* + H*", "values": "as above"}, {"step": "N(CH3)2* → CH3NCH2* + H*", "values": "as above"}, {"step": "CH3NCH2* → CH3NCH2(g)", "times": "2", "values": "as above"}, {"step": "2 H* → H2*", "times": "3/2", "values": "as above"}, {"step": "H2* → H2(g)", "times": "3/2", "values": "as above"}]}, "by_thermodynamics": {"about": "Each reactant's most favourable overall reaction by itself or with the film, whatever its rate, among the calculated solids and this network's gases, by rev-vdW-DF2's free energy at 300 °C.", "Hf(N(CH3)2)4": {"reaction": "8 HfN(s) + Hf(N(CH3)2)4(g) → 3 Hf3N4(s) + 2 C(s) + 6 CH4(g)", "electronic energy, and free energy at 200, 300 and 400 °C with each gas at 1 bar, in eV": {"rev-vdW-DF2": [-6.84, -9.88, -10.42, -10.93], "r²SCAN+rVV10": [-8.28, -11.33, -11.86, -12.38], "optB88-vdW": [-7.22, -10.26, -10.79, -11.31], "RPBE": [-5.76, -8.8, -9.34, -9.85]}, "agreement": "The functionals agree on the sign at 300 °C, where they differ by up to 2.52 eV, or 24% of its mean size."}, "NH3": {"reaction": "3 HfN(s) + NH3(g) → Hf3N4(s) + 3/2 H2(g)", "electronic energy, and free energy at 200, 300 and 400 °C with each gas at 1 bar, in eV": {"rev-vdW-DF2": [-0.07, -0.45, -0.47, -0.5], "r²SCAN+rVV10": [-0.35, -0.73, -0.75, -0.77], "optB88-vdW": [-0.27, -0.65, -0.67, -0.69], "RPBE": [0.44, 0.06, 0.04, 0.02]}, "agreement": "The functionals disagree on the sign at 300 °C, where they differ by up to 0.79 eV, or 164% of its mean size."}, "H2": "none"}, "decomposition_in_the_gas": {"method": "Single points in Gaussian bases in our DFT code, on PBE0-D3(BJ) structures, for the single steps that a search with the learned potential OrbMol-v2 found likeliest. Saddles have transition-state theory's rates, and bonds that break without one a ceiling, from rejoining at every collision. The rates are for 10 Pa of the vapour in 100 Pa of N2, and are forward ones alone, so less is lost where the products rejoin. Surfaces, chains and routes of several steps aren't counted, and can be far faster. Against 5 measured rates of silanes' and aluminium alkyls' eliminations at high pressure, the rates were off by a mean factor of 18.1 in ωB97M-V, 19.8 in PBE0-D3(BJ) and 86.0 in r²SCAN-D4. As free-energy barriers, in ωB97M-V, 8 differences between them of over 0.2 eV (0.68 on average) were 29% off, and 100% had the right sign. So ωB97M-V missed our pass mark (tenfold, with differences under 50% off and 85% right in sign). No transition metal's rate was checked, nor the slowing at low pressure. These rates aren't in the simulation.", "Hf(N(CH3)2)4": {"fastest_at_400_°C": "Hf(N(CH3)2)4 → HfH(N(CH3)2)3 + CH3NCH2", "log10 of the calculated channels' forward rate per second at 200, 300 and 400 °C": {"ωB97M-V": [-6.4, -2.9, -0.3], "PBE0-D3(BJ)": [-7.8, -3.7, -0.5], "r²SCAN-D4": [-6.8, -3.3, -0.6], "ωB97M(2)": [-6.7, -3.2, -0.6]}}, "NH3": {"fastest_at_400_°C": "NH3 → NH2 + H", "log10 of a ceiling on the calculated channels' forward rate per second at 200, 300 and 400 °C": {"ωB97M-V": [-38.2, -29.6, -23.6], "PBE0-D3(BJ)": [-36.8, -28.6, -22.7], "r²SCAN-D4": [-36.3, -28.1, -22.3], "ωB97M(2)": [-38.4, -29.8, -23.8], "CCSD(T)": [-37.9, -29.4, -23.5]}}, "H2": {"fastest_at_400_°C": "H2 → 2 H", "log10 of a ceiling on the calculated channels' forward rate per second at 200, 300 and 400 °C": {"ωB97M-V": [-39.8, -31.6, -25.8], "PBE0-D3(BJ)": [-38.0, -30.1, -24.5], "r²SCAN-D4": [-39.4, -31.3, -25.6], "ωB97M(2)": [-39.8, -31.6, -25.8], "CCSD(T)": [-40.2, -31.9, -26.1]}}}}, "simulated_growth": {"about": "Simulated every 25 °C. Growth is the metal's atoms a nm² in the last cycle, and counts from 0.15. It's unlimited, as in chemical vapour deposition, if it's over 30 or if a dose of the precursor by itself still deposits over a quarter as much after 200 to 1,900 s of it, on the shared steps, which lack any traps or routes that this cycle's add. That deposit may then still be changing, by tenfold or more. What one reactant deposits otherwise is named at about that share, and etching is a net loss of the metal. Such rates assume an endless supply of gas. Self-limited growth needn't be saturated, since the cycle may clear the residues that stop a reactant by itself. A window is where growth is self-limited, the metal's share of the deposit is within 9 at.% of the film's, the precursor doesn't go on depositing with its residues, and no foreign solid is named. One is named only if it's favoured at the end of every dose (in unlimited growth, of the precursor's), among the elements and the incomplete set of compounds, nearly all binary, that were calculated. The face also has to hold over one atom a nm² of each of its foreign elements, even if only in whole ligands, so a solid may be favoured within a window too. Of several, the one that gains most for each of its atoms is named, though another may be more stable. Here a deposit with over 7 N for 6 Hf is off the film's composition too, since Hf3N4 would otherwise count as HfN. All four functionals put every checked deposition from a halide, a carbonyl or RuO4 too far uphill, by about half of its enthalpy's mean size, so a lack of growth, or etching, may be false even where they agree.", "doubt": "On a nitride the model has only some of the states through which a real cycle may run, and the metal has to lose its halogens and organic ligands before it joins the film. That can decide the outcome, so a lack of growth may be false. In rev-vdW-DF2 a deposit of another composition grows at 225 to 650 °C, which doesn't count as the film. At 225 °C the solids gain 1.3 N for each Hf. What the precursor deposits by itself may be the film, or a solid that would soon cover the face, though it grows at this face's rates. The precursor's carbon has no sink in the model's main runs, so any that stays shuts the face, and limits the growth by assumption. A lack of deposition by the precursor alone, or a window's upper end, is therefore no sign that it's stable. In the other limit, if its carbon can also become graphite with no barrier, which may be too easy, the precursor alone first goes on depositing at 350 °C in rev-vdW-DF2. Only bare C atoms and chains become graphite, so any other fragments can jam the face, and delay that by over 100 K.", "rev-vdW-DF2": {"outcomes": {"50 to 150 °C": "no growth of HfN", "175 to 200 °C": "no growth of HfN, with solid C favoured", "225 to 300 °C": "self-limited growth, off the film's composition, with solid C favoured", "325 to 350 °C": "self-limited growth, off the film's composition", "375 to 550 °C": "unlimited growth, off the film's composition, with solid C favoured", "575 to 650 °C": "unlimited growth, off the film's composition, with solid HfC favoured"}, "°C": [100, 150, 200, 250, 300, 350, 400], "Hf in a cycle": [0, 0, 0.081, 0.51, 1.3, 2.1, 3.1], "N in a cycle": [0.011, 0, 0.11, 0.68, 1.8, 2.8, 4.1], "Hf from the precursor alone, with no sink for its carbon": [0, 0, 0, 0, 0, 0.32, 2.5], "Hf from the precursor alone, if its residues can form solids, and its carbon graphite, with no barrier": [0, 0, 0, 0, 0, 0.32, 2.5], "C left in broken ligands by its first dose": [2.9, 2.9, 3.2, 4.5, 4.4, 4.5, 4.1], "at_200_°C_where_the_cycles_give_no_growth": {"left_on_each_nm2": {"NH2*": 8.0, "CN*": 1.3, "Hf(N(CH3)2)3(NH)*": 0.85, "CH3*": 0.34}, "most_limiting_step": "CH3NCH2* → CH3NCH2(g), in the dose and purge of Hf(N(CH3)2)4. Its barrier on the bare face is 1.97 eV. Made ten times faster both ways, it raises the growth a few cycles later from 0.081 to 0.13, the most of 32 tried that pile up no residue. Over the last 20 of 200 more cycles the mean growth is 0.13 with that haste, and 0.081 without."}}, "r²SCAN+rVV10": {"outcomes": {"50 to 200 °C": "no growth of HfN", "225 to 250 °C": "no growth of HfN, with solid C favoured", "275 to 300 °C": "self-limited growth, off the film's composition, with solid C favoured", "325 to 375 °C": "self-limited growth, off the film's composition", "400 to 500 °C": "unlimited growth, off the film's composition, with solid C favoured", "525 to 650 °C": "unlimited growth, off the film's composition, with solid HfC favoured"}, "°C": [100, 150, 200, 250, 300, 350, 400], "Hf in a cycle": [0, 0, 0.013, 0.074, 0.29, 0.85, 1.6], "N in a cycle": [0, 0, 0.017, 0.098, 0.39, 1.1, 2.2], "Hf from the precursor alone, with no sink for its carbon": [0, 0, 0, 0, 0, 0.086, 0.82], "Hf from the precursor alone, if its residues can form solids, and its carbon graphite, with no barrier": [0, 0, 0, 0, 0, 0.086, 0.82], "C left in broken ligands by its first dose": [2.9, 2.9, 3.0, 5.5, 4.8, 4.8, 4.6], "at_250_°C_where_the_cycles_give_no_growth": {"left_on_each_nm2": {"NH2*": 8.2, "CN*": 5.5, "H*": 0.8, "NH*": 0.35}, "most_limiting_step": "HCN* → HCN(g), in the dose and purge of H2. Its barrier on the bare face is 2.22 eV. Made ten times faster both ways, it raises the growth a few cycles later from 0.074 to 0.19, the most of 35 tried that pile up no residue. Over the last 20 of 200 more cycles the mean growth is 0.19 with that haste, and 0.074 without."}}, "optB88-vdW": {"outcomes": {"50 to 175 °C": "no growth of HfN", "200 °C": "no growth of HfN, with solid C favoured", "225 to 300 °C": "self-limited growth, off the film's composition, with solid C favoured", "325 to 500 °C": "unlimited growth, off the film's composition, with solid C favoured", "525 to 650 °C": "unlimited growth, off the film's composition, with solid HfC favoured"}, "°C": [100, 150, 200, 250, 300, 350, 400], "Hf in a cycle": [0, 0, 0.054, 0.27, 1.5, 1.9, 5.4], "N in a cycle": [0.0089, 0, 0.072, 0.36, 2.0, 2.5, 7.1], "Hf from the precursor alone, with no sink for its carbon": [0, 0, 0, 0, 0.086, 1.0, 5.4], "Hf from the precursor alone, if its residues can form solids, and its carbon graphite, with no barrier": [0, 0, 0, 0, 0.086, 1.0, 5.4], "C left in broken ligands by its first dose": [2.9, 2.9, 3.4, 4.6, 4.5, 4.5, 4.2], "at_200_°C_where_the_cycles_give_no_growth": {"left_on_each_nm2": {"NH2*": 8.5, "CN*": 3.3, "H*": 1.0, "Hf(N(CH3)2)3(NH)*": 0.49}, "most_limiting_step": "None was confirmed. Making Hf(N(CH3)2)2(NH)* → Hf(N(CH3)2)2N* + H* ten times faster both ways raises the growth a few cycles later from 0.054 to 0.088, the most of 30 tried that pile up no residue, but that gain fades. Over the last 20 of 200 more cycles the mean growth is 0.074 with that haste, and 0.054 without. No other step was followed so long."}}, "RPBE": {"outcomes": {"50 to 125 °C": "no growth of HfN", "150 °C": "no growth of HfN; a dose converts or removes nearly all of the main solid within reach, so the amounts may depend on that assumed depth", "175 to 425 °C": "no growth of HfN", "450 to 650 °C": "no growth of HfN; a dose converts or removes nearly all of the main solid within reach, so the amounts may depend on that assumed depth"}, "°C": [100, 150, 200, 250, 300, 350, 400], "Hf in a cycle": [0, 0, 0, 0, 0, 0, 0], "N in a cycle": [0, 0.019, 0, 0, 0, 0, 0], "Hf from the precursor alone, with no sink for its carbon": [0, 0, 0, 0, 0, 0, 0], "Hf from the precursor alone, if its residues can form solids, and its carbon graphite, with no barrier": [0, 0, 0, 0, 0, 0, 0], "C left in broken ligands by its first dose": [0, 0, 0, 0, 0, 0, 0], "at_400_°C_where_the_cycles_give_no_growth": {"left_on_each_nm2": {}, "most_limiting_step": "Hf(N(CH3)2)4* → Hf(CH3NCH2)(N(CH3)2)3* + H*, in the dose and purge of Hf(N(CH3)2)4. Its barrier on the bare face is 0.45 eV. Made ten times faster both ways, it raises the growth a few cycles later from 2e-08 to 1.9e-07, the most of 47 tried that pile up no residue. Over the last 20 of 200 more cycles the mean growth is 1.9e-07 with that haste, and 2e-08 without."}}, "rev-vdW-DF2, if every adsorbate crowds every other": {"50 to 200 °C": "no growth of HfN", "225 to 350 °C": "self-limited growth, off the film's composition", "375 to 575 °C": "unlimited growth, off the film's composition, with solid C favoured", "600 to 650 °C": "unlimited growth, off the film's composition, with solid HfC favoured"}}, "one_simulated_cycle": {"about": "Cycle 4 of rev-vdW-DF2's simulation at 300 °C, on each nm². Only the largest amounts are given.", "doses": [{"dose": "Hf(N(CH3)2)4", "gases_given_off_less_taken_up": {"CH3NCH2(g)": 2.4, "HCN(g)": 2.0, "Hf(N(CH3)2)4(g)": -1.3, "H2(g)": 1.3, "C2H4(g)": 0.1, "CH3(g)": 0.018}, "left_after_its_purge": {"CN*": 2.2, "Hf(CH3NCH2)(N(CH3)2)*": 1.3}, "change_in_solids": {}}, {"dose": "NH3", "gases_given_off_less_taken_up": {"H2(g)": 14, "NH3(g)": -8.9, "HCN(g)": 0.93, "CH3NCH2(g)": 0.76, "N2(g)": 0.75, "C2H4(g)": 0.11, "CH2NH(g)": 0.1}, "left_after_its_purge": {"CN*": 4.5, "NH2*": 2.3, "NH*": 1.8}, "change_in_solids": {"Hf3N4(s)": 0.46, "HfN(s)": -0.072}}, {"dose": "H2", "gases_given_off_less_taken_up": {"NH3(g)": 4.1, "H2(g)": -3.2, "HCN(g)": 0.54}, "left_after_its_purge": {"CN*": 4.0}, "change_in_solids": {"HfN(s)": 0.076, "Hf3N4(s)": -0.025}}]}, "simulated_window_up_to_400_°C": {"rev-vdW-DF2": "none", "r²SCAN+rVV10": "none", "optB88-vdW": "none", "RPBE": "none", "agreement": "No functional has one.", "rev-vdW-DF2, if every adsorbate crowds every other": "none", "rev-vdW-DF2, if the steps whose tops weren't found have no barrier": "none", "self-limited growth, without the window's other conditions": {"rev-vdW-DF2": "225 to 350 °C", "r²SCAN+rVV10": "275 to 375 °C", "optB88-vdW": "225 to 300 °C", "RPBE": "none"}}}